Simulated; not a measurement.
{"formula": "Ba2Ca2P2O", "space_group": "I4/mmm", "property": "band gap under pressure", "method": {"name": "r²SCAN+rVV10, from cells of slightly less and more volume with the shape and atoms relaxed, at 0 K", "program": "dft", "known_error": "In our tests of r²SCAN on nine mostly stiff crystals without moments, the gap's dE/d ln V was on average 1.0 eV from the measured one and its dE/dP 7 meV per GPa, though a soft crystal's error per GPa can be many times that."}, "caution": "The crystal's structure or ground state is in some doubt; see the notes after the results.", "structure": {"cell": {"a": 4.629, "c": 16.609}, "sites": [["Ba", "4e", 0, 0, 0.1706], ["Ca", "4c", 0, 0.5, 0], ["P", "4e", 0, 0, 0.3759], ["O", "2a", 0, 0, 0]], "relaxed_in": "r²SCAN+rVV10", "starting_structure": "a calculated one, made by putting other elements into a structure from the Materials Project or the Crystallography Open Database and relaxing it with the learned potential PET-OMat"}, "values": {"gap_slope_with_pressure_meV_per_GPa": -53.5, "gap_slope_with_log_volume_eV": 2.9, "least_direct_gap_slope_with_log_volume_eV": 2.9, "hydrostatic_bulk_modulus_GPa": 54.1}, "ground_state": {"method": "r²SCAN+rVV10", "program": "dft", "energy_above_hull_meV_per_atom": 0, "band_gap_eV": 0.76, "magnetic_order": "none"}, "notes_on_the_results": {"notes": ["With 2% less and more volume (steps of 0.02 in ln V), and the shape and atoms relaxed, the pressure changes by +1.13 and −1.03 GPa, which is a bulk modulus of 54.1 GPa. Each 1% of volume changes a by 0.29% and c by 0.42%.", "The r²SCAN+rVV10 gap changes by −59 meV when squeezed and by +57 meV when stretched, so dE/d ln V is 2.90 eV and dE/dP is −53.5 meV per GPa.", "The gap stays direct, so the least direct gap has nearly the same slope.", "The remaining notes are on the crystal's structure and ground state.", "At its size, the gap in r²SCAN+rVV10 is typically 20 to 40% too narrow, by our tests, and can be under half the real one."]}, "run_times": {"this_property": ["r²SCAN+rVV10 relaxation in a fixed cell, 5 runs (7 atoms, 243 k-points): from 6 s (2 steps) to 9 s (4 steps) on 16 vCPUs (AMD EPYC), summing to 37 s.", "r²SCAN+rVV10 single point with band energies, 3 runs (7 atoms, 147 k-points, bands at 27 k-points): 10 to 12 s each on 4 vCPUs (AMD EPYC), summing to 33 s.", "Together these used 12 vCPU-minutes."]}}